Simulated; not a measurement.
{"formula": "ZrV(PO4)2", "space_group": "C2/m", "property": "electronic permittivity and Born charges", "method": {"name": "HSE06 perturbation theory, with the ions held, on the structure from r²SCAN+U (U = 1 eV on V), in its magnetic order and averaged over that order's domains", "program": "dft", "known_error": "In our tests of HSE06 on 15 magnetic insulators, beside four in which it gave no value or didn't finish, the electronic permittivity was typically 6% from the measured one, and no crystal's mean error was much over 10%, except in two compounds of Eu, whose values were 20 and 51% too high."}, "notes": ["The indices and the reflectance, at normal incidence, hold well below the gap and above the vibrations, and the polarisability is by Clausius and Mossotti's relation. A single permittivity is a mean over directions, and the single index and the reflectance follow from the mean electronic permittivity. The principal indices are listed lowest first, and the birefringence is their spread.", "Tensors have x along a and y in the plane of a and b, and a Born tensor is that of the atom at its site's listed position, with a row for each direction of the field. An element's sites are numbered in the structure's order.", "The structure's stability wasn't tested in HSE06.", "The remaining notes are on the crystal's structure and ground state.", "In our tests on oxides, the gap in r²SCAN with a U missed measured ones by 0.5 eV on average, and was about as often too wide as too narrow.", "r²SCAN+U can choose the wrong magnetic order, or give one to a crystal that really has none."], "caution": "Some of these results are doubtful; see the notes after them.", "values": {"electronic_permittivity": 3.29, "refractive_index": 1.81, "principal_refractive_indices": [1.761, 1.798, 1.881], "birefringence": 0.119, "reflectance_below_the_gap": 0.084, "electronic_polarisability_Å3_per_formula_unit": 14.8, "electronic_permittivity_tensor": [[3.23, 0, -0.01], [0, 3.1, 0], [-0.01, 0, 3.54]], "born_charges_e": [{"site": "Zr", "mean": 5.5, "tensor": [[5.67, 0, 0.76], [0, 4.94, 0], [-0.96, 0, 5.9]]}, {"site": "V", "mean": 1.95, "tensor": [[2.43, 0, -0.22], [0, 1.74, 0], [0.17, 0, 1.67]]}, {"site": "P", "mean": 4.04, "tensor": [[4.16, 0, -0.41], [0, 4.47, 0], [0.23, 0, 3.49]]}, {"site": "O1", "mean": -2.06, "tensor": [[-3.16, 0, 1.02], [0, -1.19, 0], [1.03, 0, -1.82]]}, {"site": "O2", "mean": -1.6, "tensor": [[-1.97, 0, -0.46], [0, -1.11, 0], [-0.72, 0, -1.71]]}, {"site": "O3", "mean": -2.06, "tensor": [[-1.54, -0.96, -0.21], [-0.88, -2.76, -0.54], [-0.08, -0.23, -1.87]]}]}, "structure": {"cell": {"a": 8.161, "b": 5.363, "c": 6.537, "beta": 90.92}, "sites": [["Zr", "2a", 0, 0, 0], ["V", "2c", 0, 0, 0.5], ["P", "4i", 0.3502, 0, 0.7421], ["O", "4i", 0.2441, 0, 0.9347], ["O", "4i", 0.2528, 0, 0.5479], ["O", "8j", 0.0369, 0.2635, 0.2411]], "relaxed_in": "r²SCAN+U (U = 1 eV on V)", "starting_structure": "a calculated one from the Alexandria database"}, "ground_state": {"method": "r²SCAN+U", "program": "dft", "energy_above_hull_meV_per_atom": 44, "magnetic_order": "antiferromagnetic"}, "notes_on_the_results": {"notes": ["Where the gap without exact exchange is narrow or closed, as it is here, HSE06's electronic permittivity can be far off."]}, "run_times": {"this_property": ["HSE06 single point (24 atoms, 36 k-points, spin-polarised): 2.8 min on 16 vCPUs (Intel Xeon).", "HSE06 DFPT permittivity and Born charges with their ground state (24 atoms, 36 k-points, further k-points of its own for the field's response, spin-polarised): 17 min on 32 vCPUs (Intel Xeon).", "Together these used 10 vCPU-hours."]}}